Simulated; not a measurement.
{"formula": "CaPtGe2", "space_group": "Immm", "property": "Seebeck coefficient against doping and temperature", "of": {"carriers": "electrons"}, "method": {"name": "Boltzmann equation at a constant relaxation time, on r²SCAN's bands with spin–orbit coupling", "program": "The DFT code and BoltzTraP2 26.3.1", "known_error": "In our tests on six undoped semimetals at 300 K, it had the wrong sign in four, and missed the measured coefficients by 9 to 177 μV/K. In later tests with the DFT code on ScAs and WSi₂, whose bands overlap by over 1 eV, it had the right signs, and missed their small coefficients by up to 7 μV/K. Our only test on a doped crystal whose bands overlap by over 0.1 eV in r²SCAN was Cu₃SbSe₄, which is really a semiconductor, and there it missed measured coefficients by up to 340 μV/K. Our checks add no k-points between the lines that a note describes, so a value can occasionally be off by several times what they show, above all where many bands cross near an edge, as in a supercell."}, "notes": ["Each mass is that of one parabolic band with as many electrons and the same conductivity or Seebeck coefficient. Those are of the electrons alone, and count the undoped crystal's own among them. The Seebeck mass is null where no such band was found.", "The values without an axis are for grains of all orientations side by side.", "While one sign of carrier conducts, the coefficient depends on how the relaxation time changes with energy, and not on its length. The second set of values has scattering in proportion to the density of states, which in doped crystals missed measurements by more, nearly always falling short, and sometimes had the wrong sign. Among undoped semimetals it had the measured sign in CoSi, NbP, NbAs, TaAs and ScAs, but on r²SCAN's bands not in Fe₂VAl.", "Doping only moves the Fermi level in the static crystal's bands, which is crude at 10²¹ per cm³. Phonon drag and polarons are left out, and whether the crystal can be so doped or so heated isn't calculated."], "caution": "Some of these results are doubtful; see the notes after them.", "values": {"net_doping_per_cm3": [1e+18, 1e+19, 1e+20, 1e+21], "seebeck_coefficient_microvolt_per_K": {"300 K": [-7, -7, -7, -2], "600 K": [-11, -11, -11, -7], "900 K": [-14, -14, -14, -11]}, "seebeck_coefficient_with_scattering_by_density_of_states_microvolt_per_K": {"300 K": [-9, -9, -9, -1], "600 K": [-6, -6, -6, -3], "900 K": [-7, -7, -7, -5]}, "seebeck_coefficient_by_axis_microvolt_per_K": {"a": {"300 K": [-2, -2, -2, 0], "600 K": [-4, -4, -4, -2], "900 K": [-5, -5, -5, -5]}, "b": {"300 K": [-11, -11, -11, -2], "600 K": [-15, -15, -14, -7], "900 K": [-15, -15, -14, -10]}, "c": {"300 K": [-16, -15, -15, -6], "600 K": [-26, -26, -25, -17], "900 K": [-33, -33, -33, -26]}}, "conductivity_over_relaxation_time_1e18_per_ohm_m_s": {"300 K": [250, 250, 250, 260], "600 K": [240, 250, 250, 260], "900 K": [240, 240, 240, 250]}, "conductivity_over_relaxation_time_by_axis_1e18_per_ohm_m_s": {"a": {"300 K": [430, 430, 430, 440], "600 K": [430, 430, 430, 430], "900 K": [430, 430, 430, 430]}, "b": {"300 K": [110, 110, 120, 120], "600 K": [110, 110, 110, 120], "900 K": [110, 110, 110, 110]}, "c": {"300 K": [200, 200, 200, 220], "600 K": [190, 190, 200, 210], "900 K": [190, 190, 190, 210]}}, "undoped_seebeck_coefficient_microvolt_per_K": {"300 K": -7, "600 K": -11, "900 K": -14}, "undoped_seebeck_coefficient_with_scattering_by_density_of_states_microvolt_per_K": {"300 K": -9, "600 K": -6, "900 K": -7}, "undoped_seebeck_coefficient_by_axis_microvolt_per_K": {"a": {"300 K": -2, "600 K": -4, "900 K": -5}, "b": {"300 K": -11, "600 K": -15, "900 K": -15}, "c": {"300 K": -16, "600 K": -26, "900 K": -33}}, "undoped_conductivity_over_relaxation_time_1e18_per_ohm_m_s": {"300 K": 250, "600 K": 240, "900 K": 240}, "undoped_conductivity_over_relaxation_time_by_axis_1e18_per_ohm_m_s": {"a": {"300 K": 430, "600 K": 430, "900 K": 430}, "b": {"300 K": 110, "600 K": 110, "900 K": 110}, "c": {"300 K": 200, "600 K": 190, "900 K": 190}}, "undoped_carriers_of_each_sign_per_cm3": {"300 K": 3.9e+21, "600 K": 3.9e+21, "900 K": 3.9e+21}, "fermi_level_above_the_conduction_band_bottom_eV": {"300 K": [0.75, 0.75, 0.76, 0.82], "600 K": [0.75, 0.75, 0.76, 0.82], "900 K": [0.75, 0.75, 0.76, 0.81]}, "conductivity_mass_in_electron_masses": {"300 K": [0.93, 0.93, 0.93, 1.0], "600 K": [0.98, 0.98, 0.98, 1.0], "900 K": [1.0, 1.0, 1.0, 1.1]}, "seebeck_mass_in_electron_masses": {"300 K": [0.85, 0.84, 0.76, null], "600 K": [0.98, 0.98, 0.94, 0.68], "900 K": [1.0, 1.0, 1.0, 0.89]}, "highest_power_factor_over_relaxation_time_1e10_W_per_m_K2_s": {"300 K": null, "600 K": 3.1, "900 K": 4.8}, "doping_at_that_power_factor_per_cm3": {"300 K": null, "600 K": 1e+17, "900 K": 1e+17}, "seebeck_coefficient_at_that_power_factor_microvolt_per_K": {"300 K": null, "600 K": -11, "900 K": -14}, "overlap_of_these_bands_eV": 2.03}, "structure": {"cell": {"a": 4.417, "b": 8.851, "c": 16.109}, "sites": [["Ca", "4g", 0, 0.247, 0], ["Ca", "4i", 0, 0, 0.2028], ["Pt", "8l", 0, 0.2505, 0.3517], ["Ge", "4i", 0, 0, 0.4229], ["Ge", "4j", 0.5, 0, 0.0748], ["Ge", "8l", 0, 0.3511, 0.1974]], "relaxed_in": "r²SCAN", "starting_structure": "a calculated one from the Materials Project"}, "ground_state": {"method": "r²SCAN", "program": "dft", "energy_above_hull_meV_per_atom": 0, "magnetic_order": "none"}, "notes_on_the_results": {"notes": ["The undoped crystal's own electrons and holes change the coefficient by 10 μV/K or more up to 10²⁰ per cm³ at 300 K, up to 10²¹ at 600 K and up to 10²¹ at 900 K, and the second set's often at heavier doping and lower temperature too. Those values hang on the overlap, and on giving electrons and holes the same relaxation time. HSE06 gives these bands no gap.", "The bands have an overlap of 2.03 eV, against an overlap of 1.97 eV without spin–orbit coupling. A narrow gap or an overlap can change much with the method, and these results with it.", "Within 0.3 eV of their bottom, the conduction bands have minima at a point near k = (0.49, 0.3, 0.05) (4 valleys). Here k is in the reciprocal axes of the conventional cell. Valleys with a barrier of under 15 meV between them count as one. Where two bands cross, the interpolation can make the crossing look like a valley.", "The sums count the calculated bands' states within 1.2 eV of the band edges, with BoltzTraP2's limit on the Fermi function's argument (fd._FD_XMAX) set to 60. For the second set, our script finds the mean squared velocity at each energy in bins of 0.005 meV, on up to eight randomly shifted k-meshes.", "BoltzTraP2 interpolated the bands from 2,446 k-points that symmetry leaves distinct, and misses further points in and around the overlap by about 4 meV. The crystal's lattice planes lie up to 8.1 Å apart, so each k-point near a band edge was put on a line of 12 across the zone, at right angles to those planes. As a check, the sums were repeated with lines of half as many, and with a Fourier series that is smoother from one line to the next, and on a coarser mesh of the interpolated bands, each time with other random shifts. That changes the given tables of Seebeck coefficients and conductivities by 2% or less, with a coefficient's size taken as at least 86 μV/K and at most 500. Any that it changes by over 5%, or doesn't give, is null, as is an axis's coefficient wherever its conductivity is. So is any mass or power factor that rests on one, or itself changes by over 10%, or whose best doping isn't settled.", "If the real crystal has a gap, even HSE06 may leave it too narrow or closed, since the structure was relaxed without one, which can move the bonds that set it.", "The undoped values hang on the overlap, and the coefficient above all on the assumption that electrons and holes have the same relaxation time.", "The highest power factor is sought among the dopings of 10¹⁷ to 10²¹ per cm³ that give the coefficient the carriers' own sign, and leave the Fermi level within 0.5 eV of the overlap. At 600 and 900 K it is still rising at one of those limits. At 600 and 900 K its coefficient is under 100 μV/K in size, so the carriers' own conduction of heat would leave a poor thermoelectric.", "The remaining notes are on the crystal's structure and ground state.", "Learned potentials relaxed some other structures of this formula and put them higher, and DFT didn't calculate them, so one may still be lower."]}, "run_times": {"this_property": ["r²SCAN+SOC single point with band energies, 7 runs (16 atoms, 192 k-points): from 61 s (bands at 30 k-points) to 2.2 min (bands at 132 k-points) on 16 vCPUs (AMD EPYC), summing to 12 min.", "r²SCAN+SOC single point with band energies, 10 runs (16 atoms, 192 k-points): from 2.7 min (bands at 174 k-points) to 8.7 min (bands at 175 k-points) on 16 vCPUs (Intel Xeon), summing to 55 min.", "BoltzTraP2, band interpolation and Boltzmann transport, 4 runs (16 atoms, 18 bands): from 45 s to 1.9 min (both of those: 2,446 irreducible k-points) on 4 vCPUs (AMD EPYC), summing to 5.4 min.", "BoltzTraP2, band interpolation and search for valleys (16 atoms, 18 bands, 708 irreducible k-points): 12 s on 4 vCPUs (AMD EPYC).", "Together these used 18 vCPU-hours."]}}